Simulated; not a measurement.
{"formula": "TaTe4", "space_group": "P4/mcc", "property": "band gap", "method": {"name": "HSE06, without phonons or spin–orbit coupling, but for the values that name the coupling", "program": "dft", "known_error": "In our tests HSE06 closed several narrow gaps, of up to 0.3 eV, and an optical one of 0.75 eV. A zero can also be false where the real crystal has a lower symmetry."}, "notes": ["The calculation keeps the crystal's symmetry, so it could miss a gap that needs orbitals or charges to order, or atoms to pair.", "The remaining notes are on the crystal's structure and ground state.", "A real form can lie above another if it is made at high pressure or temperature. DFT can also misrank two forms, as r²SCAN puts rutile above anatase, and hcp Co above bcc."], "structure": {"cell": {"a": 6.55, "c": 6.86}, "sites": [["Ta", "2a", 0, 0, 0.25], ["Te", "8m", 0.142, 0.3243, 0]], "relaxed_in": "r²SCAN+rVV10", "starting_structure": "a calculated one from the Materials Project"}, "values": {"band_gap_eV": 0.0, "band_gap_with_spin_orbit_eV": 0.0}, "measured": ["Measured: band gap 0 eV (metallic, no gap)."], "ground_state": {"method": "r²SCAN+rVV10", "program": "dft", "energy_above_hull_meV_per_atom": 17, "band_gap_eV": 0.0, "band_gap_with_spin_orbit_eV": 0.0, "magnetic_order": "none"}, "notes_on_the_results": {"notes": ["When HSE06 is made self-consistent with spin–orbit coupling, there is still no gap.", "The remaining notes are on the crystal's structure and ground state.", "The crystal lies 17 meV per atom above another structure of this formula, one from the Materials Project in space group P4/ncc."]}, "run_times": {"this_property": ["HSE06 single point with band energies (10 atoms, 54 k-points, bands at 5 k-points): 1.9 min on 16 vCPUs (Intel Xeon).", "HSE06 single point (10 atoms, 54 k-points): 39 s on 16 vCPUs (Intel Xeon).", "r²SCAN+SOC single point with band energies (10 atoms, 5×5×5 k-mesh, with a search for the band edges): 4.3 min on 16 vCPUs (Intel Xeon).", "HSE06+SOC single point with band energies (10 atoms, 54 k-points, bands at 2 k-points): 6.3 min on 32 vCPUs (Intel Xeon).", "r²SCAN single point, 2 runs (10 atoms): 12 s (36 k-points) and 28 s (320 k-points) on 4 vCPUs (Intel Xeon).", "r²SCAN single point with band energies (10 atoms, 150 k-points, bands at 98 k-points): 15 s on 16 vCPUs (Intel Xeon).", "Together these used 5.3 vCPU-hours."]}}